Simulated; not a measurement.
{"formula": "Cs4K2CuSi2O8", "space_group": "P4_2/mnm", "property": "dielectric response", "method": {"name": "r²SCAN finite displacements for the vibrations and the Born charges, by forces and Berry phases, and HSE06 perturbation theory for the electronic permittivity, at 0 K, in its magnetic order", "program": "dft", "known_error": "In our tests of this method on magnetic insulators in which HSE06 gave a value, most of them with a U, the electronic permittivity was typically 5% from the measured one (12 crystals, whose mean errors reached 10%), and the static one typically 7% (15, many measured at room temperature, whose mean errors reached 21%)."}, "notes": ["Perturbation theory here doesn't take r²SCAN with spin, so the electronic permittivity is HSE06's, on the same structure.", "The indices and the reflectance, at normal incidence, hold well below the gap and above the vibrations, and the polarisability is by Clausius and Mossotti's relation. A single permittivity is a mean over directions, and the single index and the reflectance follow from the mean electronic permittivity. The principal indices are listed lowest first, and the birefringence is their spread.", "Tensors have x along a and y in the plane of a and b, and a Born tensor is that of the atom at its site's listed position, with a row for each direction of the field. An element's sites are numbered in the structure's order.", "The listed frequencies are harmonic, at Γ and transverse, with each degenerate set given once. Stability away from Γ wasn't calculated.", "The remaining notes are on the crystal's structure and ground state.", "r²SCAN can choose the wrong magnetic order, or give one to a crystal that really has none."], "caution": "The crystal's structure or ground state is in some doubt; see the notes after the results.", "structure": {"cell": {"a": 10.468, "c": 6.105}, "sites": [["Cs", "8i", 0.1382, 0.6143, 0], ["K", "4f", 0.3973, 0.3973, 0], ["Cu", "2a", 0, 0, 0], ["Si", "4f", 0.1756, 0.1756, 0], ["O", "8i", 0.1477, 0.3285, 0], ["O", "8j", 0.1015, 0.1015, 0.207]], "relaxed_in": "r²SCAN", "starting_structure": "a measured one from the Crystallography Open Database"}, "values": {"static_permittivity": 8.5, "electronic_permittivity": 2.76, "ionic_permittivity": 5.74, "refractive_index": 1.66, "principal_refractive_indices": [1.648, 1.667, 1.667], "birefringence": 0.019, "reflectance_below_the_gap": 0.062, "electronic_polarisability_Å3_per_formula_unit": 29.5, "static_permittivity_tensor": [[9.08, 0, 0], [0, 9.08, 0], [0, 0, 7.34]], "electronic_permittivity_tensor": [[2.78, 0, 0], [0, 2.78, 0], [0, 0, 2.72]], "born_charges_e": [{"site": "Cs", "mean": 1.38, "tensor": [[1.4, -0.07, 0], [-0.24, 1.24, 0], [0, 0, 1.49]]}, {"site": "K", "mean": 1.17, "tensor": [[1.18, 0.16, 0], [0.16, 1.18, 0], [0, 0, 1.15]]}, {"site": "Cu", "mean": 1.18, "tensor": [[1.16, 1.16, 0], [1.16, 1.16, 0], [0, 0, 1.22]]}, {"site": "Si", "mean": 2.65, "tensor": [[3.08, 0.25, 0], [0.25, 3.08, 0], [0, 0, 1.8]]}, {"site": "O1", "mean": -1.92, "tensor": [[-1.63, 0.08, 0], [0.26, -2.59, 0], [0, 0, -1.53]]}, {"site": "O2", "mean": -1.66, "tensor": [[-1.63, -0.49, -0.1], [-0.49, -1.63, -0.1], [0, 0, -1.73]]}], "infrared_active_frequencies_cm-1": [50, 58, 69, 80, 82, 102, 147, 152, 157, 158, 163, 207, 319, 351, 461, 463, 503, 527, 783, 792, 890, 915], "permittivity_that_each_adds": [0.02, 0.96, 1.46, 0.43, 0.09, 0.03, 0.07, 0.21, 0.01, 0.76, 0.98, 0.01, 0.14, 0.0, 0.01, 0.06, 0.07, 0.13, 0.0, 0.06, 0.11, 0.09], "other_optical_frequencies_cm-1": [35, 42, 44, 44, 50, 57, 61, 61, 71, 73, 81, 82, 100, 103, 105, 106, 110, 118, 118, 119, 130, 134, 135, 147, 164, 179, 181, 185, 191, 247, 249, 261, 294, 295, 299, 352, 439, 444, 452, 456, 472, 503, 561, 568, 777, 787, 790, 793, 910, 912, 935, 952], "highest_polar_longitudinal_frequency_cm-1": 956}, "ground_state": {"method": "r²SCAN", "program": "dft", "energy_above_hull_meV_per_atom": 0, "magnetic_order": "ferromagnetic", "kind_of_order_is_decided_in_this_method": false}, "notes_on_the_results": {"notes": ["Of the 5.74 that the ions add to the mean permittivity, 1.46 comes from the vibration at 69 cm⁻¹ (kinetic energy 53% Cs, 21% Cu and 17% O), 0.98 from that at 163 cm⁻¹ (46% K, 35% O and 12% Si) and 0.96 from that at 58 cm⁻¹ (76% Cs). The polar vibrations' mean frequency, weighted by what each adds and taken over inverse squares, is 87 cm⁻¹.", "The lowest optical vibration's kinetic energy is 96% Cs, and the highest one's 53% O and 47% Si.", "The structure's symmetry forbids piezoelectricity.", "For comparison, the crystal was relaxed again and calculated wholly in PBEsol, with a U of 7 eV on Cu. Its volume there is 1.9% smaller. Its gap on the k-mesh is then 1.63 eV. That gives a mean electronic permittivity of 3.13 and a static one of 9.54, with the lowest vibration at 34 cm⁻¹. That relaxation, and any run in PBEsol with phonons or Berry phases, count in this record's times, but not in its values.", "The remaining notes are on the crystal's structure and ground state.", "The magnetic order is undecided, since the lowest states are too close to rank with confidence.", "The gap depends on the order: in r²SCAN and on the same k-points, another state, with opposed spins and no net moment, has a gap that is 0.07 eV wider.", "Without a U, the gap in r²SCAN of a compound with moments on an open d shell can be several times too narrow."]}, "run_times": {"this_property": ["r²SCAN finite-difference Γ-point phonons with their ground state (34 atoms, 24 k-points, spin-polarised): 7.9 min on 16 vCPUs (Intel Xeon).", "r²SCAN single point with Berry-phase polarisation, 21 runs (34 atoms, 45 k-points, spin-polarised): 30 s to 1.8 min each on 16 vCPUs (Intel Xeon), summing to 21 min.", "HSE06 single point (34 atoms, 8 k-points, spin-polarised): 46 s on 16 vCPUs (Intel Xeon).", "HSE06 DFPT permittivity and Born charges with their ground state (34 atoms, 8 k-points, further k-points of its own for the field's response, spin-polarised): 5.7 min on 32 vCPUs (AMD EPYC).", "PBEsol+U single point, 2 runs (34 atoms, 16 k-points, spin-polarised): 31 to 33 s each on 4 vCPUs (AMD EPYC).", "PBEsol+U single point (34 atoms, 54 k-points, spin-polarised): 20 s on 16 vCPUs (AMD EPYC).", "PBEsol+U search for the lowest filling of the orbitals (34 atoms, 4 k-points, spin-polarised, light settings): 23 s on 4 vCPUs (Intel Xeon).", "PBEsol+U relaxation (34 atoms, 16 k-points, spin-polarised, 6 steps): 27 s on 16 vCPUs (AMD EPYC).", "PBEsol+U single point with band energies, 2 runs (34 atoms, 54 k-points, spin-polarised): 25 s (bands at 19 k-points) and 31 s (bands at 28 k-points) on 16 vCPUs (AMD EPYC).", "PBEsol+U DFPT Γ-point phonons, permittivity and Born charges with their ground state (34 atoms, 24 k-points, further k-points of its own for the field's response, spin-polarised): 7.0 min on 16 vCPUs (Intel Xeon).", "Together these used 13 vCPU-hours."]}}